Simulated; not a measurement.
{"title": "Later ligand exchange, on α-cristobalite SiO₂(101) with 4.9 single silanols per nm²: first AlCl₃ monomer binds at O–H and loses Cl as HCl; and in this step the grafted group loses Cl as HCl to another O–H", "sort": "later ligand exchange", "process": "Steps of this sort occur in a precursor's half-cycle of atomic layer deposition. These molecules and this surface are one of many combinations that were calculated for comparison, and need not be a working process.", "equation": "O–H* + O–AlCl₂* → (O)₂AlCl* + HCl", "notation": "A star marks what is bound to the surface. The atoms before a grafted atom count the surface's hydrogens that its ligands have taken, and it may be bonded to more.", "surface": "α-cristobalite SiO₂(101) with 4.9 single silanols per nm², carrying the product of O–H* + AlCl₃ → O–AlCl₂* + HCl. Its Al atom is bonded to one O and one OH of the face's own", "molecules": ["AlCl₃, aluminium trichloride", "HCl, hydrogen chloride"], "series": [{"series": "on several surfaces: first AlCl₃ monomer binds at X–H and loses Cl as HCl; and in this step the grafted group loses Cl as HCl to another X–H", "what_changes": "the surface", "here": "α-cristobalite SiO₂(101) with 4.9 single silanols per nm²"}, {"series": "on α-cristobalite SiO₂(101) with 4.9 single silanols per nm²: first MCl₃ binds at O–H and loses Cl as HCl; and in this step the grafted group loses Cl as HCl to another O–H", "what_changes": "the central atom M", "here": "Al"}, {"series": "on α-cristobalite SiO₂(101) with 4.9 single silanols per nm²: first AlL₃ binds at O–H and loses L as HL; and in this step the grafted group loses L as HL to another O–H", "what_changes": "the ligand L", "here": "Cl"}, {"series": "on α-cristobalite SiO₂(101) with 4.9 single silanols per nm²: AlCl₃ monomer loses one Cl after another, the first as it arrives from the gas", "what_changes": "the number of ligands already lost", "here": 1}], "method": {"slab": "The slab was cut from the bulk crystal, with two sheets of tetrahedra. Its lowest layers are held at the bulk's places, and their cut bonds are capped with H. Its top was annealed with the learned potential PET-MAD-S 1.6, and r²SCAN+rVV10 then chose among several forms. The cell has r²SCAN+rVV10's own lattice constants. For this record DFT relaxed all but the 40 held atoms of the slab's 114 (AlSi₃₂H₁₅O₆₄Cl₂), in a periodic cell of 12.86 by 12.86 Å at 99° (1.63 nm²) that is 22.5 Å high.", "dft": "Plane-wave PAW DFT in our DFT code, with a cutoff of 540 eV (around which the plane waves fade out), the Γ point alone, Gaussian smearing of 0.01 eV and a dipole correction. Each gas is one molecule in a box, at the same cutoff. Structures were converged on r²SCAN+rVV10's own forces, to 0.03 eV/Å unless a doubt says otherwise, by our optimiser, in which a learned potential only chooses the next point. Each energy is then a single point with a search for lower electronic states, magnetic ones included. The values in HSE06-D3(BJ), rev-vdW-DF2, RPBE and ωB97M-V are such single points on r²SCAN+rVV10's structures, and not those methods' own minima or saddles. RPBE has no dispersion term, so can put a state that dispersion binds, as it does a large adsorbed molecule, far too high.", "search": "Paths were searched with the potential PET-MAD (PET-MAD-S 1.6, learned from r²SCAN without spin), with D3(BJ) added. From 8 choices of reacting atoms it relaxed 312 poses with the bonds half made, tried to climb from 44 of them to saddles, and drove the bonds from 30 other starts, and found 39 paths, repeats included. The choices were of these sorts: at an OH bonded to one Al and one Si, with that group's own hydrogen; at an OH bonded to one Si, with that group's own hydrogen; at an OH bonded to one Al and one Si, with the proton of a neighbour, an OH bonded to one Si. A second learned potential made 155 further searches for saddles. The path that is given began as the second potential's proposal. 8 of the lowest paths were then tried in DFT. The record gives one that runs downhill from the gas if there is one, and otherwise the lowest, preferring those without side reactions. Each saddle has a negative curvature in DFT, and was followed down on both sides. A lower path, or another reaction altogether, may exist.", "clusters": "A value “on a cluster” is the slab's in ωB97M-V, plus the named method's less ωB97M-V's on H9AlCl2O3Si2, which is cut from each structure around the reacting atoms, with H on its 7 cut bonds. A gas is its own cluster. Those runs are our DFT code's, all-electron and scalar-relativistic, with the functionals in x2c-TZVPPall with added diffuse functions, and with no counterpoise correction. CCSD(T) is on restricted Hartree–Fock orbitals, with a frozen core and frozen natural orbitals, in x2c-TZVPPall, and MP2 adds the step to x2c-QZVPPall with diffuse functions, without extrapolating. Whatever the cluster leaves out, such as most of a molecule's binding by dispersion, stays the hybrid's. As a test of the cut, the change from r²SCAN+rVV10 to ωB97M-V in the barrier differs by 0.03 eV between cluster and slab, or 2% of that value.", "zero_point_terms": "They are harmonic, from the vibrations of 7 atoms at and around the reacting bonds, with all the others held. Each is for r²SCAN+rVV10's own states, and needn't suit a method whose value is between others.", "warnings": "The optimiser's points go through the program's interface for dynamics, which can warn of a trajectory's energy whenever the search jumps to an unrelated structure. A real change of electronic state at a given structure shows against its single point, and is then listed as a doubt."}, "known_errors": ["This sort of step missed our check against measurements. Against 4 measured apparent activation energies, of silanes with silica's OH and of water with Al–CH₃, with zero-point terms added, r²SCAN+rVV10 was off by 0.27 eV on average (31% of their mean size), and too low in 2. On the same structures the error was 0.26 eV (30%) in HSE06-D3(BJ), 0.28 eV (33%) in rev-vdW-DF2, 0.48 eV (56%) in RPBE. Of 5 differences over 0.3 eV between those cases, r²SCAN+rVV10 had the right sign in 3, and was off by 0.45 eV (55%) on average. One reference was measured in supercritical CO₂, and one is our slope through two measured rates. No barrier of a metal precursor, or on a nitride, was checked. As a rough test of energies, one molecule's ligand exchanges in r²SCAN+rVV10 released this share of a whole cycle's measured heat, which includes the film's condensation: 72% for Al₂O₃.", "In 97 random steps of this kind, searched with one potential, a second search with twice the tries found a path more than 0.1 eV lower, or one with no barrier, in 16, where barriers averaged 0.9 eV. Three slower ones hadn't ended, and neither search can find a mechanism that wasn't among its routes.", "On our structures, mostly of non-metals, VASP's single points repeated 133 of r²SCAN+rVV10's barriers to 0.008 eV on average (1% of their mean size), and 159 reaction energies to 0.012 eV (1%). A finer k-mesh moved such values by under 0.01 eV on average (under 1%), and by 0.17 eV at most.", "Energies are electronic ones, extrapolated to no smearing, with no zero-point, thermal or entropy terms and no spin–orbit coupling. They hold for this slab and coverage, and the slab's size wasn't varied for this case."], "doubts": ["Some of these results are doubtful; see the notes after them."], "reacting_bonds": {"site_and_mechanism": "at an OH bonded to one Al and one Si, with that group's own hydrogen", "bonds_to_form": ["H102–Cl114"], "bonds_to_break": ["O105–H102"], "bonds_free_to_break_or_stay": ["Al112–Cl114"]}, "outcome": "One saddle was found on the path. The path's largest rise is from the surface before the step to the products apart.", "values": [{"quantity": "barrier", "definition": "The energy of the saddle less that of the surface before the step. The path itself starts 0.09 eV above the latter, and no barrier between those two was calculated.", "eV": {"r²SCAN+rVV10": 1.29, "CCSD(T) on a cluster": 1.32, "HSE06-D3(BJ)": 1.3, "rev-vdW-DF2": 1.17, "RPBE": 1.09, "ωB97M-V": 1.32}, "agreement": "The slab's 4 methods with dispersion span 0.15 eV, or 12% of r²SCAN+rVV10's value.", "zero_point_term_to_add_eV": {"r²SCAN+rVV10": -0.13}}, {"quantity": "reverse barrier", "definition": "The energy of the saddle less that of the path's end.", "eV": {"r²SCAN+rVV10": 0.03, "CCSD(T) on a cluster": 0.11, "HSE06-D3(BJ)": 0.04, "rev-vdW-DF2": 0.02, "RPBE": 0.04, "ωB97M-V": 0.11}, "agreement": "The slab's 4 methods with dispersion span 0.09 eV.", "zero_point_term_to_add_eV": {"r²SCAN+rVV10": -0.02}}, {"quantity": "largest rise", "definition": "Each method's own largest rise from one state to a later one, between the reactants and the products, among the states that it calculated. In r²SCAN+rVV10 it's from the surface before the step to the products apart.", "eV": {"r²SCAN+rVV10": 1.48, "CCSD(T) on a cluster": 1.38, "HSE06-D3(BJ)": 1.5, "rev-vdW-DF2": 1.36, "RPBE": 1.09, "ωB97M-V": 1.43}, "agreement": "The slab's 4 methods with dispersion span 0.14 eV, or 9% of r²SCAN+rVV10's value.", "zero_point_term_to_add_eV": {"r²SCAN+rVV10": -0.15}}, {"quantity": "reaction energy", "definition": "The energy of the products apart less that of the surface before the step. It's negative where the step releases energy. The surface after was relaxed from this path's end, and may not be in its lowest form.", "eV": {"r²SCAN+rVV10": 1.48, "CCSD(T) on a cluster": 1.38, "HSE06-D3(BJ)": 1.5, "rev-vdW-DF2": 1.36, "RPBE": 1.08, "ωB97M-V": 1.43}, "agreement": "The slab's 4 methods with dispersion agree on the sign, and span 0.14 eV, or 9% of r²SCAN+rVV10's value. RPBE, without dispersion, has the same sign as r²SCAN+rVV10.", "zero_point_term_to_add_eV": {"r²SCAN+rVV10": -0.15}}, {"quantity": "reaction energy to the lowest product found", "definition": "The same equation's energy, to the lowest product of a separate search over sites and conformers, which a learned potential proposed and DFT relaxed. No path to that product was calculated. This case's series take this value. Its route or site, before it relaxed: at an OH bonded to one Si, with that group's own hydrogen. In it O97 is bonded to Si73 and Al112; Al112 is bonded to O97, O98, O105 and Cl114.", "eV": {"r²SCAN+rVV10": 1.37, "HSE06-D3(BJ)": 1.41, "rev-vdW-DF2": 1.28, "RPBE": 1.04, "ωB97M-V": 1.32}, "agreement": "The slab's 4 methods with dispersion agree on the sign, and span 0.13 eV, or 9% of r²SCAN+rVV10's value. RPBE, without dispersion, has the same sign as r²SCAN+rVV10."}, {"quantity": "reaction energy before anything leaves", "definition": "The energy of the path's end less that of the surface before the step.", "eV": {"r²SCAN+rVV10": 1.26, "CCSD(T) on a cluster": 1.21, "HSE06-D3(BJ)": 1.26, "rev-vdW-DF2": 1.15, "RPBE": 1.04, "ωB97M-V": 1.22}, "agreement": "The slab's 4 methods with dispersion agree on the sign, and span 0.11 eV, or 9% of r²SCAN+rVV10's value. RPBE, without dispersion, has the same sign as r²SCAN+rVV10.", "zero_point_term_to_add_eV": {"r²SCAN+rVV10": -0.11}}, {"quantity": "desorption energy of what leaves", "definition": "The energy of the products apart less that of the path's end. It includes the surface's relaxation afterwards, and no barrier to it was searched for.", "eV": {"r²SCAN+rVV10": 0.22, "CCSD(T) on a cluster": 0.17, "HSE06-D3(BJ)": 0.24, "rev-vdW-DF2": 0.21, "RPBE": 0.03, "ωB97M-V": 0.21}, "agreement": "The slab's 4 methods with dispersion agree on the sign, and span 0.03 eV, or 14% of r²SCAN+rVV10's value.", "zero_point_term_to_add_eV": {"r²SCAN+rVV10": -0.04}}], "rate_constants": {"about": "log₁₀ of rates in s⁻¹ over one saddle at one site, by harmonic transition-state theory. Each takes its method's energies, and r²SCAN+rVV10's quantum vibrations of the atoms that the zero-point terms cover, with those under 50 cm⁻¹ raised to that. The spread is that of the methods with dispersion. It isn't the whole error, since tunnelling, other paths, anharmonic motion and the other atoms' entropy are left out. None is given where a barrier is too low for the theory, or from a molecule that the method binds by under 3kT. They haven't been checked against measurements, and aren't rates of growth or etching.", "tables": [{"of": "From the surface before the step over the saddle. The products lie above this saddle, so the whole step can be far slower.", "rates": [{"celsius": 100, "log10_per_second": {"r²SCAN+rVV10": -2.7, "CCSD(T) on a cluster": -3.1, "HSE06-D3(BJ)": -2.8, "rev-vdW-DF2": -1.1, "RPBE": 0.1, "ωB97M-V": -3.1}, "spread_in_decades": 2.0}, {"celsius": 200, "log10_per_second": {"r²SCAN+rVV10": 0.7, "CCSD(T) on a cluster": 0.4, "HSE06-D3(BJ)": 0.6, "rev-vdW-DF2": 2.0, "RPBE": 2.9, "ωB97M-V": 0.3}, "spread_in_decades": 1.7}, {"celsius": 300, "log10_per_second": {"r²SCAN+rVV10": 2.9, "CCSD(T) on a cluster": 2.7, "HSE06-D3(BJ)": 2.8, "rev-vdW-DF2": 4.0, "RPBE": 4.7, "ωB97M-V": 2.6}, "spread_in_decades": 1.4}, {"celsius": 400, "log10_per_second": {"r²SCAN+rVV10": 4.5, "CCSD(T) on a cluster": 4.3, "HSE06-D3(BJ)": 4.4, "rev-vdW-DF2": 5.4, "RPBE": 6.0, "ωB97M-V": 4.2}, "spread_in_decades": 1.2}]}, {"of": "Backwards from the path's end over the saddle. The molecule can desorb instead, so this doesn't rank gases by how readily they react.", "rates": [{"celsius": 100, "log10_per_second": {"r²SCAN+rVV10": null, "CCSD(T) on a cluster": 11.1, "HSE06-D3(BJ)": null, "rev-vdW-DF2": null, "RPBE": null, "ωB97M-V": 11.0}}, {"celsius": 200, "log10_per_second": {"r²SCAN+rVV10": null, "CCSD(T) on a cluster": 11.3, "HSE06-D3(BJ)": null, "rev-vdW-DF2": null, "RPBE": null, "ωB97M-V": 11.3}}, {"celsius": 300, "log10_per_second": {"r²SCAN+rVV10": null, "CCSD(T) on a cluster": null, "HSE06-D3(BJ)": null, "rev-vdW-DF2": null, "RPBE": null, "ωB97M-V": 11.4}}]}]}, "notes": ["The first search's path had its top at +1.42 eV from the surface before the step in r²SCAN+rVV10, and a saddle at which none of the step's bonds was clearly changing. So the search was repeated from another seed. This record gives the second path. The first's last energy is +1.48 eV."], "states": {"about": "All of these are r²SCAN+rVV10's, unless a key names another method. An atom's number is its place in the cell, and a bonded neighbour is any atom within about 1.3 times the sum of the covalent radii, which at a saddle can be a mere contact. Energies count from the surface before the step, with any arriving gas far away. An imaginary wavenumber is from DFT's curvature along a direction that the optimiser's model gave, so its size is a lower limit. Stiff vibrations are the harmonic ones above 1300 cm⁻¹, of the atoms around the reacting bonds alone. A slab's gap and edges are those of the whole thin slab at its k-points, surface states and underside included, so they aren't the material's own. Where a molecule has no bound empty level, its LUMO is a state of its box. The dipole is the whole cell's, and is positive where its positive end is on top.", "in_order": [{"state": "the surface before the step", "is": "a minimum", "energy_eV": 0.0, "lengths_Å": {"H102–Cl114": 3.92, "O105–H102": 0.98, "Al112–Cl114": 2.12}, "stiff_vibrations_per_cm": [3502], "bonded_neighbours_Å": {"H102": "O105 0.98", "O105": "H102 0.98, Si81 1.70, Al112 1.91", "Al112": "O98 1.71, O105 1.91, Cl114 2.12, Cl113 2.12", "Cl114": "Al112 2.12"}, "bader_charges_e": {"H102": 0.66, "O105": -1.53, "Al112": 2.54, "Cl114": -0.81}, "gap_eV": {"r²SCAN+rVV10": 6.4, "HSE06-D3(BJ)": 7.31}, "band_edges_from_the_vacuum_eV": {"r²SCAN+rVV10": {"highest_filled": -8.35, "lowest_empty": -1.94}, "HSE06-D3(BJ)": {"highest_filled": -9.05, "lowest_empty": -1.73}}, "dipole_e_Å": -0.43}, {"state": "the path's start", "is": "a minimum", "energy_eV": 0.09, "lengths_Å": {"H102–Cl114": 3.92, "O105–H102": 0.98, "Al112–Cl114": 2.13}}, {"state": "the saddle", "is": "a saddle", "energy_eV": 1.29, "lengths_Å": {"H102–Cl114": 1.35, "O105–H102": 1.71, "Al112–Cl114": 2.54}, "angles_deg": {"O105–H102–Cl114": 136, "Al112–Cl114–H102": 62}, "imaginary_wavenumber_per_cm": 169, "stiff_vibrations_per_cm": [2219], "bonded_neighbours_Å": {"H102": "Cl114 1.35", "O105": "Si81 1.63, Al112 1.75", "Al112": "O98 1.70, O105 1.75, Cl113 2.07, Cl114 2.54", "Cl114": "H102 1.35, Al112 2.54"}, "bader_charges_e": {"H102": 0.42, "O105": -1.64, "Al112": 2.54, "Cl114": -0.45}, "gap_eV": {"r²SCAN+rVV10": 6.51, "HSE06-D3(BJ)": 7.4}, "dipole_e_Å": -0.04}, {"state": "the path's end", "is": "a minimum", "energy_eV": 1.26, "lengths_Å": {"H102–Cl114": 1.29, "O105–H102": 2.53, "Al112–Cl114": 2.61}, "stiff_vibrations_per_cm": [2869], "bonded_neighbours_Å": {"H102": "Cl114 1.29", "O105": "Si81 1.61, Al112 1.71", "Al112": "O98 1.71, O105 1.71, Cl113 2.08, Cl114 2.61", "Cl114": "H102 1.29, Al112 2.61"}, "bader_charges_e": {"H102": 0.36, "O105": -1.69, "Al112": 2.54, "Cl114": -0.33}, "gap_eV": {"r²SCAN+rVV10": 6.11, "HSE06-D3(BJ)": 7.04}, "dipole_e_Å": 0.09}, {"state": "the surface after the step", "is": "a minimum", "bonded_neighbours_Å": {"O105": "Si81 1.60, Al112 1.71", "Al112": "O105 1.71, O98 1.73, O97 2.05, Cl113 2.11"}, "bader_charges_e": {"O105": -1.68, "Al112": 2.56}, "gap_eV": {"r²SCAN+rVV10": 6.2, "HSE06-D3(BJ)": 7.13}, "band_edges_from_the_vacuum_eV": {"r²SCAN+rVV10": {"highest_filled": -8.17, "lowest_empty": -1.97}, "HSE06-D3(BJ)": {"highest_filled": -8.91, "lowest_empty": -1.78}}, "dipole_e_Å": -0.3, "other_bonds_since_the_reactants": "O97–Al112 formed"}, {"state": "the leaving gas", "is": "a molecule of HCl", "lengths_Å": {"H102–Cl114": 1.28}, "stiff_vibrations_per_cm": [2971], "bonded_neighbours_Å": {"H102": "Cl114 1.28", "Cl114": "H102 1.28"}, "bader_charges_e": {"H102": 0.29, "Cl114": -0.29}, "homo_lumo_gap_eV": {"r²SCAN+rVV10": 7.77, "HSE06-D3(BJ)": 8.29}}]}, "structures": {"about": "Positions in Å of the reacting groups and the atoms that hold them, with the vacuum along +z. The slab is periodic in its plane, so two bonded atoms may be printed a cell apart. The minima and saddles are r²SCAN+rVV10's.", "the path's start": "Si81 4.99 12.26 12.64; O98 1.63 11.29 13.83; H102 4.95 10.47 14.09; O105 4.58 11.38 14.03; Al112 2.90 11.43 14.97; Cl113 3.15 9.78 16.25; Cl114 2.99 13.35 15.89", "the saddle": "Si81 5.02 12.32 12.75; O98 1.77 11.14 13.87; H102 4.24 12.93 15.30; O105 4.65 11.69 14.21; Al112 3.17 11.00 14.83; Cl113 3.26 9.64 16.39; Cl114 3.20 13.20 16.11", "the path's end": "Si81 5.01 12.31 12.76; O98 1.77 11.14 13.89; H102 4.11 13.55 15.68; O105 4.67 11.61 14.16; Al112 3.21 10.99 14.81; Cl113 3.24 9.69 16.43; Cl114 2.98 13.18 16.20"}, "notes_on_the_results": {"doubts": ["Another proposed path, which might be lower, came to nothing in DFT. It reacted in another way first."]}, "run_times": ["search for the lowest product with the learned potential PET-MAD and D3(BJ), 2 runs (114 to 116 atoms): 388 to 583 s each on 16 vCPUs (AMD EPYC).", "first guesses at the step's saddles with the learned potential PET-MAD and D3(BJ), 3 runs (114 to 116 atoms): 384 to 626 s each on 16 vCPUs (AMD EPYC, Intel Xeon).", "relaxations with a learned potential, and not DFT, 2 runs (112 to 114 atoms): 19 to 39 s each on one shared H100.", "checks of the proposed structures with the learned potential PET-MAD and D3(BJ), 4 runs (114 to 116 atoms): 30 to 141 s each on 8 vCPUs (AMD EPYC, Intel Xeon).", "r²SCAN+rVV10 relaxation in our DFT code, with the learned potential PET-MAD choosing the steps, 12 runs (112 to 114 atoms): 25 to 95 s each on 16 vCPUs (AMD EPYC, Intel Xeon, Intel Xeon 6975P-C).", "r²SCAN+rVV10 single point in our DFT code, with a search for lower electronic states, 22 runs (112 to 114 atoms): 40 to 220 s each on 16 vCPUs (AMD EPYC, Intel Xeon, Intel Xeon 6975P-C).", "r²SCAN+rVV10 relaxation of a molecule in our DFT code, with the learned potential PET-MAD choosing the steps, 3 runs (2 to 4 atoms): 16 to 42 s each on 8 vCPUs (AMD EPYC, Intel Xeon).", "r²SCAN+rVV10 single point of a molecule in our DFT code, with a search for lower electronic states, 3 runs (2 to 4 atoms): 17 to 45 s each on 8 vCPUs (AMD EPYC, Intel Xeon).", "search for the step's paths with the learned potential PET-MAD and D3(BJ), 2 runs (114 atoms): 2,973 to 3,141 s each on 16 vCPUs (AMD EPYC, Intel Xeon).", "searches for saddles and their ends with a learned potential, and not DFT, 6 runs (114 atoms): 15 to 219 s each on one shared H100.", "turning groups about their bonds, with no energies, 2 runs: 2 s each on 4 vCPUs (AMD EPYC).", "r²SCAN+rVV10 search for saddles and their ends in our DFT code, with the learned potential PET-MAD choosing the steps, 2 runs (114 atoms): 5,437 to 7,432 s each on 16 vCPUs (AMD EPYC, Intel Xeon).", "rev-vdW-DF2 single point in our DFT code, with a search for lower electronic states, 2 runs (112 to 114 atoms): 37 to 125 s each on 16 vCPUs (AMD EPYC, Intel Xeon).", "RPBE single point in our DFT code, with a search for lower electronic states, 2 runs (112 to 114 atoms): 20 to 29 s each on 16 vCPUs (AMD EPYC).", "HSE06-D3(BJ) single point in our DFT code, with a search for lower electronic states, 2 runs (112 to 114 atoms): 142 to 195 s each on 16 vCPUs (AMD EPYC).", "ωB97M-V single point in our DFT code, with a search for lower electronic states, 2 runs (112 to 114 atoms): 437 to 712 s each on 16 vCPUs (AMD EPYC, Intel Xeon).", "rev-vdW-DF2 single point of a molecule in our DFT code, with a search for lower electronic states, 2 runs (2 atoms): 12 to 34 s each on 8 vCPUs (AMD EPYC, Intel Xeon).", "RPBE single point of a molecule in our DFT code, with a search for lower electronic states, 2 runs (2 atoms): 6 to 22 s each on 8 vCPUs (AMD EPYC, Intel Xeon).", "HSE06-D3(BJ) single point of a molecule in our DFT code, with a search for lower electronic states, 2 runs (2 atoms): 10 to 38 s each on 8 vCPUs (AMD EPYC, Intel Xeon).", "ωB97M-V single point of a molecule in our DFT code, with a search for lower electronic states, 2 runs (2 atoms): 30 to 90 s each on 8 vCPUs (AMD EPYC, Intel Xeon).", "rev-vdW-DF2 single points on 4 structures in our DFT code, with a search for lower electronic states (114 atoms): 158 s on 16 vCPUs (AMD EPYC).", "RPBE single points on 4 structures in our DFT code, with a search for lower electronic states (114 atoms): 124 s on 16 vCPUs (Intel Xeon 6975P-C).", "HSE06-D3(BJ) single points on 4 structures in our DFT code, with a search for lower electronic states (114 atoms): 786 s on 16 vCPUs (AMD EPYC).", "ωB97M-V single points on 4 structures in our DFT code, with a search for lower electronic states (114 atoms): 1,601 s on 16 vCPUs (AMD EPYC).", "r²SCAN+rVV10 force constants by finite differences in our DFT code, 9 runs (112 to 114 atoms): 306 to 1,615 s each on 16 vCPUs (AMD EPYC, Intel Xeon).", "r²SCAN+rVV10 force constants by finite differences in our DFT code, 2 runs (2 atoms): 23 to 76 s each on 8 vCPUs (AMD EPYC, Intel Xeon).", "rev-vdW-DF2 single points on 3 structures in our DFT code, with a search for lower electronic states (114 atoms): 150 s on 16 vCPUs (Intel Xeon).", "RPBE single points on 3 structures in our DFT code, with a search for lower electronic states (114 atoms): 70 s on 16 vCPUs (AMD EPYC).", "HSE06-D3(BJ) single points on 3 structures in our DFT code, with a search for lower electronic states (114 atoms): 40 s on one H100.", "ωB97M-V single points on 3 structures in our DFT code, with a search for lower electronic states (114 atoms): 66 s on one H100.", "single points of a molecule or a capped cluster in HSE06-D3(BJ), ωB97M-V, r²SCAN+rVV10, in a triple-zeta basis, in our DFT code, 5 runs (2 to 17 atoms): 5 to 26 s each on 8 vCPUs (AMD EPYC, Intel Xeon).", "CCSD(T) of a molecule or a capped cluster in a triple-zeta basis, with MP2 in a quadruple-zeta one, in our DFT code, 4 runs (15 to 17 atoms): 40 to 115 s each on 16 vCPUs (AMD EPYC, Intel Xeon).", "CCSD(T) of a molecule or a capped cluster in a triple-zeta basis, with MP2 in a quadruple-zeta one, in our DFT code (2 atoms): 6 s on 8 vCPUs (Intel Xeon)."]}